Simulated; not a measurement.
{"formula": "La2SbTe", "space_group": "R-3m", "property": "electric field gradients and quadrupole couplings", "method": {"name": "r²SCAN+rVV10", "program": "dft", "known_error": "In our tests on 74 crystals, 83 quadrupole couplings of various elements lay typically 10% from the measured ones, and within 25% four times in five, though small ones can be far off."}, "notes": ["The gradients are for atoms at rest. Vzz is the tensor's principal value of largest size. A coupling is the size of eQVzz/h, for the isotope's tabulated quadrupole moment Q (Stone, IAEA, INDC(NDS)-0833, 2021).", "Spin–orbit coupling is left out, which can move the gradients at and beside Sb and Te. In our tests it moved some heavy elements' by next to nothing, and Bi's in Bi₂Se₃ by over half."], "caution": "Some of these results are doubtful; see the notes after them.", "structure": {"cell": {"a": 4.596, "c": 22.504}, "sites": [["La", "6c", 0, 0, 0.2528], ["Sb", "3a", 0, 0, 0], ["Te", "3b", 0, 0, 0.5]], "relaxed_in": "r²SCAN+rVV10", "starting_structure": "a calculated one from the Alexandria database"}, "values": {"sites": {"La": {"Vzz_1e21_V_per_m2": 0.31, "asymmetry": 0.0, "isotope": "139La", "quadrupole_coupling_size_MHz": 1.52, "highest_NQR_line_MHz": 0.326}, "Sb": {"Vzz_1e21_V_per_m2": 1.51, "asymmetry": 0.0, "Vzz_axis": "along c", "isotope": "121Sb", "quadrupole_coupling_size_MHz": 19.8, "highest_NQR_line_MHz": 5.95}, "Te": {"Vzz_1e21_V_per_m2": -1.67, "asymmetry": 0.0}}}, "ground_state": {"method": "r²SCAN+rVV10", "program": "dft", "energy_above_hull_meV_per_atom": 0, "magnetic_order": "none"}, "notes_on_the_results": {"notes": ["By Löwdin's projections, Sb's p orbital along the axis of Vzz holds 1.30 electrons, and the two across it 1.29 each on average. These counts move charge from anions to cations, so they compare only between sites with like neighbours, and to about 0.03 electron. In our tests an imbalance of under 0.2 electron followed the gradient poorly.", "At La and Te, a coarser mesh of k-points may change the gradient by up to a quarter, or by 0.04 × 10²¹ V/m² where it is small."]}, "run_times": {"this_property": ["r²SCAN+rVV10 single point with electric field gradients, 2 runs (4 atoms): 12 s (2,916 k-points) and 21 s (6,912 k-points) on 16 vCPUs (AMD EPYC).", "r²SCAN+rVV10 single point (4 atoms, 1,728 k-points): 27 s on 4 vCPUs (AMD EPYC).", "Together these used 11 vCPU-minutes."]}}